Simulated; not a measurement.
{"material": "amorphous Si₇₀Ge₁₆B₁₄ oxide", "family": "silicate glasses and oxynitrides", "design": {"base": "Si", "second": "Ge", "second_percent": 16, "third": "B", "third_percent": 14, "fourth": null, "fourth_percent": 0, "nitrogen": 0}, "nominal_atomic_percent": {"B": 4.78, "Ge": 5.46, "O": 65.87, "Si": 23.89}, "method": "One cell of this glass, which learned potentials quenched from the melt and DFT then relaxed. One cell's values scatter about the glass's. Springs kept the hot anions from pairing. So fast a quench leaves more disorder than a real glass has, and the composition may really crystallise or unmix. VASP then calculated the cells in r²SCAN+rVV10 at one k-point, without spin. A cell counts as relaxed if no force is over 0.15 eV/Å. A learned potential proposes how the ions follow a strain or a field, and directions in which it slides are pinned. That can leave one cell's modulus a fifth too high. The moduli are Voigt's averages, an upper bound. Neighbours are counted within 1.32 times the cation's usual distance to its three nearest anions, and their means are over the cations. The mean bond length averages each kind of bond's median. The formation energy is from the elements' crystals and molecules, whose runs had their own cutoff and k-meshes, with no correction. The electrons' responses are plain r²SCAN's. The spectrum is of independent electrons on a finer mesh, with the empty bands raised by HSE06's shift. Tauc's line is fitted where α is 30,000 to 100,000 per cm, and no gap is given where it ends well below the cells' lowest transitions. The index is at 633 nm, from ε∞ in a finite field, with that spectrum's dispersion.", "check_against_measurements": {"summary": "Against measurements on dense films and bulk glasses of oxides and oxynitrides, this method's mean error, and its root-mean-square error in a change, were: density 1% low and 5% (45 cases); Young's modulus 18% low and 21% (29 cases); index 1% high and 3% (34 cases); dielectric constant κ 3% low and 37% (76 cases); Tauc gap 13% low and 23% (31 cases, and 1 with no value). Over amorphous materials of all sorts, they were 1% high and 2% for 50 bond lengths, and 1% high and 13% for 53 coordination numbers. No formation energy or thermal conductivity was compared.", "properties": {"density": {"bar": "met", "least_change_taken_as_resolved": "12%"}, "Young's modulus": {"bar": "missed, with an error in a change of 21% (23% among films), against a bar of 11% and 64% for predicting no change", "least_change_taken_as_resolved": "26%"}, "refractive index": {"bar": "missed, with an error in a change of 4.1% among films, against a bar of 3.5% and 19% for predicting no change", "least_change_taken_as_resolved": "7%"}, "dielectric constant κ": {"bar": "missed, with an error in a change of 37% (45% among films), against a bar of 15% and 90% for predicting no change", "least_change_taken_as_resolved": "57%"}, "Tauc gap": {"bar": "missed, with an error in a change of 23%, against a bar of 9% and 39% for predicting no change", "least_change_taken_as_resolved": "26%"}, "mean bond length": {"bar": "missed, with an error in a change of 2.7% among films, against a bar of 2% and 22% for predicting no change", "least_change_taken_as_resolved": "4%"}, "mean coordination number": {"bar": "missed, with an error in a change of 13% (15% among films), against a bar of 10% and 69% for predicting no change", "least_change_taken_as_resolved": "17%"}}}, "atoms_in_the_cell": {"B": 6, "Ge": 5, "O": 67, "Si": 24}, "density_g_per_cm3": 2.536, "youngs_modulus_gpa": 63.622, "mean_coordination": 3.829, "mean_bond_length_angstrom": 1.604, "formation_energy_ev_per_atom": -2.737, "static_dielectric_constant": 4.22, "refractive_index": 1.511, "tauc_gap_ev": 6.815, "bulk_modulus_gpa": 35.604, "shear_modulus_gpa": 26.461, "electronic_dielectric_constant": 2.259, "hse06_gap_between_levels_at_gamma_ev": 6.825, "failures": [], "structure_from_the_learned_potential": {"cubic_cell_side_angstrom": 11.293, "positions_angstrom": {"B": [[4.222, 4.826, 2.121], [5.821, 5.288, 0.091], [2.926, 10.226, 2.659], [10.8, 9.389, 8.25], [7.907, 10.261, 9.011], [10.485, 4.956, 2.371]], "Ge": [[11.007, 0.992, 9.084], [9.522, 8.375, 3.276], [10.591, 0.736, 2.17], [8.363, 8.013, 10.577], [6.261, 2.864, 7.333]], "O": [[7.844, 9.023, 5.617], [10.851, 8.165, 2.161], [2.877, 4.934, 2.276], [1.73, 9.769, 2.179], [7.128, 1.899, 10.842], [8.748, 9.937, 3.016], [6.779, 3.998, 6.114], [1.37, 7.805, 4.065], [9.128, 1.512, 2.677], [5.957, 1.255, 6.8], [9.209, 6.496, 10.752], [4.922, 4.328, 3.185], [8.844, 9.402, 9.606], [0.277, 2.251, 8.026], [2.629, 4.24, 8.893], [3.901, 8.201, 5.973], [2.439, 3.045, 6.599], [10.984, 10.746, 8.314], [9.358, 4.868, 1.619], [0.705, 7.234, 6.578], [7.083, 5.324, 0.6], [7.098, 2.944, 3.23], [3.509, 5.53, 6.691], [3.513, 9.535, 3.676], [2.634, 7.455, 8.23], [5.783, 8.351, 4.146], [6.894, 10.806, 9.741], [4.76, 3.477, 7.898], [0.347, 1.935, 1.472], [0.825, 0.859, 10.405], [7.415, 5.744, 8.064], [0.311, 8.489, 8.898], [7.577, 2.857, 8.447], [8.152, 7.328, 3.505], [10.254, 8.238, 4.847], [8.353, 8.697, 0.876], [9.418, 1.411, 9.659], [0.606, 5.823, 8.933], [0.852, 9.831, 5.648], [1.994, 7.316, 1.586], [5.155, 10.586, 5.375], [10.392, 4.804, 3.724], [9.135, 5.166, 6.051], [0.058, 3.745, 5.889], [6.82, 7.673, 9.87], [6.895, 6.545, 5.65], [9.942, 8.892, 7.299], [0.782, 3.482, 10.601], [4.994, 1.846, 4.406], [4.745, 5.185, 0.91], [3.493, 0.042, 2.118], [9.758, 10.987, 5.705], [0.766, 1.168, 5.718], [8.011, 10.569, 7.693], [8.854, 3.879, 10.512], [7.208, 11.063, 1.078], [2.112, 5.597, 11.069], [0.012, 11.262, 3.562], [7.348, 0.762, 4.616], [0.372, 5.233, 1.773], [5.6, 5.4, 10.029], [4.919, 0.45, 11.207], [2.775, 1.995, 0.419], [5.183, 7.101, 7.982], [9.133, 2.76, 4.949], [4.98, 2.177, 1.805], [9.934, 10.937, 0.95]], "Si": [[1.194, 2.099, 0.082], [0.5, 8.257, 5.35], [8.194, 1.965, 3.897], [8.535, 10.221, 1.426], [6.527, 0.407, 11.038], [4.567, 9.171, 4.831], [6.255, 6.447, 8.972], [3.339, 4.091, 7.461], [1.479, 4.772, 9.854], [3.996, 1.145, 1.059], [8.894, 9.862, 6.509], [7.587, 5.36, 6.484], [8.258, 2.526, 9.862], [5.493, 2.823, 3.196], [0.002, 11.151, 5.184], [9.985, 4.13, 5.133], [3.8, 7.077, 7.163], [1.156, 8.287, 2.529], [1.031, 7.216, 8.183], [8.645, 5.14, 0.204], [7.187, 7.823, 4.73], [0.896, 2.542, 6.555], [5.847, 0.746, 5.272], [1.833, 5.74, 1.346]]}}, "structure_relaxed_by_dft": {"cubic_cell_side_angstrom": 11.249, "positions_angstrom": {"B": [[4.225, 4.843, 2.152], [5.803, 5.323, 0.101], [2.894, 10.209, 2.615], [10.712, 9.327, 8.231], [7.907, 10.244, 8.985], [10.452, 4.912, 2.375]], "Ge": [[10.997, 0.952, 9.061], [9.466, 8.343, 3.243], [10.552, 0.711, 2.168], [8.382, 8.009, 10.526], [6.257, 2.843, 7.311]], "O": [[7.776, 8.979, 5.574], [10.783, 8.136, 2.108], [2.876, 4.932, 2.299], [1.707, 9.745, 2.112], [7.118, 1.929, 10.792], [8.697, 9.915, 3.019], [6.753, 3.947, 6.054], [1.347, 7.772, 4.01], [9.111, 1.509, 2.696], [5.904, 1.232, 6.808], [9.238, 6.5, 10.735], [4.929, 4.347, 3.217], [8.888, 9.413, 9.575], [0.34, 2.202, 8.01], [2.593, 4.184, 8.843], [3.829, 8.166, 5.935], [2.483, 2.989, 6.557], [10.949, 10.683, 8.26], [9.324, 4.838, 1.625], [0.69, 7.175, 6.541], [7.079, 5.358, 0.577], [7.09, 2.938, 3.255], [3.498, 5.494, 6.66], [3.454, 9.516, 3.647], [2.6, 7.395, 8.209], [5.714, 8.308, 4.101], [6.905, 10.769, 9.744], [4.781, 3.495, 7.907], [0.357, 1.918, 1.489], [0.852, 0.816, 10.391], [7.359, 5.686, 8.009], [0.259, 8.414, 8.876], [7.613, 2.829, 8.378], [8.089, 7.296, 3.448], [10.195, 8.187, 4.812], [8.248, 8.692, 0.864], [9.419, 1.403, 9.645], [0.567, 5.764, 8.899], [0.846, 9.766, 5.641], [1.981, 7.29, 1.538], [5.107, 10.536, 5.352], [10.375, 4.745, 3.725], [9.105, 5.148, 6.028], [0.085, 3.734, 5.915], [6.867, 7.674, 9.754], [6.843, 6.497, 5.594], [9.863, 8.834, 7.261], [0.729, 3.441, 10.552], [4.97, 1.855, 4.417], [4.747, 5.217, 0.945], [3.467, 0.073, 2.093], [9.711, 10.937, 5.673], [0.77, 1.155, 5.671], [7.965, 10.533, 7.659], [8.846, 3.893, 10.453], [7.151, 11.079, 1.12], [2.114, 5.52, 11.022], [0.02, 11.159, 3.539], [7.314, 0.744, 4.627], [0.377, 5.196, 1.763], [5.56, 5.443, 10.0], [4.896, 0.5, 11.147], [2.768, 2.051, 0.424], [5.156, 7.104, 7.931], [9.125, 2.716, 4.984], [4.969, 2.203, 1.82], [9.872, 10.896, 0.935]], "Si": [[1.186, 2.085, 0.093], [0.487, 8.2, 5.315], [8.175, 1.946, 3.922], [8.466, 10.205, 1.433], [6.505, 0.446, 11.006], [4.506, 9.132, 4.795], [6.233, 6.444, 8.912], [3.345, 4.056, 7.433], [1.448, 4.718, 9.808], [3.984, 1.188, 1.055], [8.83, 9.816, 6.466], [7.546, 5.321, 6.428], [8.266, 2.531, 9.816], [5.485, 2.837, 3.217], [0.005, 11.085, 5.164], [9.97, 4.097, 5.143], [3.764, 7.046, 7.129], [1.133, 8.263, 2.471], [0.995, 7.157, 8.153], [8.639, 5.142, 0.206], [7.123, 7.78, 4.678], [0.931, 2.509, 6.532], [5.807, 0.733, 5.272], [1.833, 5.705, 1.339]]}}, "run_times": ["melt and quench on the learned potential PET-MAD-S 1.6 (with VASP's single points, to correct its pressure), 6 runs (97 to 102 atoms): 5,038 to 7,028 s each on 4 vCPUs (AMD EPYC).", "r²SCAN+rVV10 relaxation in VASP, 6 runs (97 to 102 atoms): 677 to 1,105 s each on 16 vCPUs (AMD EPYC).", "r²SCAN response to a field in VASP, 4 runs (100 to 102 atoms): 1,032 to 1,607 s each on 16 vCPUs (AMD EPYC, Intel Xeon).", "r²SCAN+rVV10 force constants in VASP, 4 runs (100 to 102 atoms): 1,064 to 1,229 s each on 16 vCPUs (AMD EPYC, Intel Xeon).", "r²SCAN+rVV10 elastic constants in VASP, 6 runs (97 to 102 atoms): 1,306 to 2,094 s each on 16 vCPUs (AMD EPYC, Intel Xeon).", "HSE06 levels in VASP, 4 runs (100 to 102 atoms): 171 to 198 s each on 16 vCPUs (AMD EPYC, Intel Xeon).", "r²SCAN optical spectrum in VASP, 4 runs (100 to 102 atoms): 486 to 732 s each on 16 vCPUs (AMD EPYC, Intel Xeon).", "r²SCAN response to a field in VASP (again, by damped steps, as the Born charges had missed their sum rule), 2 runs (102 atoms): 1,187 to 1,789 s each on 16 vCPUs (Intel Xeon)."]}